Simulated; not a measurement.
{"formula": "BiRh2Te2", "space_group": "P6_3/mmc", "property": "optical response and colour of a metal", "method": {"name": "r²SCAN+rVV10", "program": "dft", "known_error": "In our tests on 21 metals, its reflectance near 633 nm missed the measured one by 4 percentage points in the median, but by 19 to 28 in copper, TiN and AuAl₂, and in an earlier test by 38 in VN."}, "notes": ["The spectrum is that of independent particles, without local fields or spin–orbit coupling. The free electrons' damping isn't calculated, but taken as 0.1 eV. The transitions between bands are smeared by 0.1 eV, and their lifetimes, which would smooth peaks and dips, are left out.", "A reflectance is a flat surface's at normal incidence, and the colour is that of its mirror reflection in daylight. They and ε are means over polarisations. The film is free-standing and has that mean ε, and the sunlight is AM1.5G. The sphere is far smaller than the wavelength, and a value for a range is a mean over photon energy.", "Local fields would change ε most for light polarised perpendicular to its layers.", "The lowest plasmon is taken as the first energy at which ε₁ rises through zero with an ε₂ under 2, or under 5 if that zero is sharp. The strongest peak of energy loss can lie far higher. Over 8 eV ε₁ often grazes zero, so the plasmon can be many eV wide, and another zero could have counted. Its energy hasn't been tested against measurement."], "structure": {"cell": {"a": 3.995, "c": 16.588}, "sites": [["Bi", "2c", "1/3", "2/3", 0.25], ["Rh", "4e", 0, 0, 0.1607], ["Te", "4f", "1/3", "2/3", 0.5818]], "relaxed_in": "r²SCAN+rVV10", "starting_structure": "a calculated one from the Alexandria database"}, "values": {"unscreened_plasma_energy_of_free_electrons_eV": 4.28, "least_unscreened_plasma_energy_over_polarisations_eV": 2.93, "polarisation_of_plasmon_and_onset": "across c", "lowest_plasmon_eV": 18.51, "interband_onset_eV": null, "reflectance_percent": {"450 nm": 50, "550 nm": 59, "633 nm": 58, "650 nm": 59}, "permittivity_at_633_nm": {"ε1": -4.8, "ε2": 20}, "interband_ε2": {"0.5 eV": 43, "0.75 eV": 50, "1 eV": 46, "1.25 eV": 40, "1.5 eV": 27, "2 eV": 20, "3 eV": 11, "5 eV": 4.8}, "plasmonic_quality_−ε1/ε2_at_633_nm": 0.24, "colour_CIELAB": {"L*": 81, "a*": -1, "b*": 6, "C*": 6}, "sunlight_absorbed_by_an_opaque_piece_percent": 39, "daylight_through_a_10_nm_film_percent": 24, "width_of_hyperbolic_range_eV": 0.0, "absorption_of_a_small_sphere_in_water_um2_per_um3": {"400 to 700 nm": 17, "700 to 1350 nm": 4.7}, "mean_interband_ε2_from_800_to_2500_nm": 41}, "ground_state": {"method": "r²SCAN+rVV10", "program": "dft", "energy_above_hull_meV_per_atom": 96, "magnetic_order": "none"}, "notes_on_the_results": {"notes": ["The free electrons' plasma energy is 4.28 eV (4.8 across c and 2.9 along c). The plasmon is given for light polarised across c, where the crystal conducts best. That polarisation's ε₁ first rises through zero at 5.33 eV, but with an ε₂ of 4.4 that is too damped to count as a plasmon. With such a loss a zero counts only if its width is under a fifth of its energy, and this one's width is 1.99 eV. The lowest zero that is sharp, or has little loss, is the plasmon at 18.51 eV.", "Up to 8 eV, the mean ε₂ of the transitions between bands has a local peak of 7.5 at 5.7 eV. For light polarised across c, the ε₂ of the transitions between bands is already over 1 at 0.3 eV, the lowest energy that is looked at, so no onset is given. A clear window, in which it stays under 1 just above the plasmon, is looked for only where the plasmon lies under 5 eV.", "At 633 nm, by axis, ε is −7.5 + 22i across c and 0.45 + 16i along c. Depending on the polarisation, it reflects 62% across c and 50% along c, a contrast of 13 points by the unrounded values.", "Between 0.5 and 5 eV, a small sphere of it in water absorbs with its most prominent peak at 4.92 eV, where its cross-section for each volume is 95 μm² per μm³ and ε is −2.0 + 4.5i for the polarisation that absorbs most. The sphere's plasmon needs ε₁ near −3.5 and a small ε₂.", "From 2.41 eV to 4.03 eV, ε₁ is negative for one polarisation and positive for another, and that is the widest of several such stretches. But to count as hyperbolic it has to be larger in size than ε₂ in both, and no such range is 0.05 eV wide. Within that stretch it comes nearest at 3.13 eV, where ε is −6.1 + 12i across c and 5.6 + 11i along c."]}, "run_times": {"this_property": ["r²SCAN+rVV10 single point with independent-particle optics (10 atoms, 363 k-points, 169 bands, k·p interpolation between the k-points): 3.9 min on 4 vCPUs (Intel Xeon)."]}}